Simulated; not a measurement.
{"material": "amorphous Ga₀.₆Al₀.₄O₁.₅ on 4H-SiC", "family": "amorphous insulators on GaN and silicon carbide", "design": {"channel": "4H-SiC", "host": "Ga", "guest": "Al", "share": 0.4, "nitrogen": 0}, "what": "one periodic stack of amorphous Ga₀.₆Al₀.₄O₁.₅ and 4H-SiC(0001), with two interfaces", "formula": "Al18Ga28C120H24O81Si120", "method": "Quenched from the melt with the learned potential PET-MAD, and partly relaxed in r²SCAN with the channel's inner planes held. The barriers use this stack's line-up, HSE06 edges for the channel, and dielectric-dependent PBE0 edges for the vibrating glass. The channel is two mirrored halves, whose backs are capped with hydrogen and face each other across a gap.", "check_against_measurements": {"summary": "Barriers for holes were compared with 18 photoemission values from three groups, mostly of simple oxides on GaN. A change of insulator within one group's values was 0.63 eV off, against 1.03 eV for predicting no change, but among the metal oxides alone it was hardly better than predicting no change. Barriers for electrons failed the same check (1.6 eV off, no better than no change), and oxynitrides, the interface's own dipole and the other properties are unchecked.", "properties": {"barrier for holes": {"bar": "missed, with an error in a change of 0.63 eV, where 0.5 was allowed and predicting no change gives 1.03", "least_change_taken_as_resolved": "0.65 eV"}}, "failed": {"barrier for electrons": "an error in a change of 1.63 eV, against a bar of 0.50 and 1.60 for predicting no change"}}, "known_limit": "Against 12 measured cases on GaN and SiC, ten of this method's conduction edges were within about 0.8 eV, as often high as low. MgO's was about 3 eV too low, and that of an oxide of Al and Ti 1.5 eV too high. So a change in the barrier for electrons between insulators was no better than predicting none.", "caveats": ["By our own rule, a cell is partly crystallised if its cations' strongest Bragg peak is over half a perfect crystal's. Glassy ones have 0.15 to 0.4 of it, and some lie between.", "The hybrid's gaps of these glasses can miss those of real films by about 2 eV either way. Silica's is 9.9 eV against a measured 8.9 (Afanas'ev and Stesmans, 2000), and MgO's barriers on GaN are 2.3 eV for holes and 0.1 for electrons, against a measured 1.2 and 2.8 (Supardan and colleagues, 2019)."], "quench_ps": 14.4, "partly_crystallised": false, "strongest_bragg_peak_of_the_cations": 0.232, "barriers_ev": {"electrons": -0.226, "holes": 2.472}, "r2scan_gap_at_one_k_point_ev": 2.574, "largest_force_left_ev_angstrom": 0.051, "structure_from_learned_potential": {"lattice_angstrom": [[9.228, 5.328, 0.0], [-9.228, 5.328, 0.0], [0.0, 0.0, 44.868]], "sites_fractional": [["Si", 0.001, 0.5005, 0.6096], ["Si", 0.1701, 0.8352, 0.6104], ["Si", 0.001, 0.0058, 0.6106], ["Si", 0.1736, 0.3354, 0.6093], ["Si", 0.3311, 0.6659, 0.6105], ["Si", 0.3333, 0.1659, 0.6105], ["Si", 0.5015, 0.5078, 0.6121], ["Si", 0.6717, 0.8375, 0.6113], ["Si", 0.5019, 0.0047, 0.6113], ["Si", 0.6681, 0.3363, 0.6114], ["Si", 0.8336, 0.666, 0.611], ["Si", 0.8362, 0.1696, 0.61], ["C", 0.1665, 0.6679, 0.5961], ["C", 0.3353, 0.0012, 0.5963], ["C", 0.1685, 0.1674, 0.5958], ["C", 0.3361, 0.5033, 0.596], ["C", 0.5017, 0.8353, 0.5984], ["C", 0.5008, 0.3374, 0.5983], ["C", 0.6692, 0.67, 0.5971], ["C", 0.834, 0.0028, 0.5962], ["C", 0.6689, 0.1699, 0.597], ["C", 0.8341, 0.501, 0.5966], ["C", 0.0011, 0.8357, 0.5981], ["C", 0.0037, 0.3346, 0.5967], ["Si", 0.1666, 0.6669, 0.5544], ["Si", 0.3337, 0.0002, 0.5546], ["Si", 0.167, 0.1666, 0.5543], ["Si", 0.334, 0.5005, 0.5544], ["Si", 0.5003, 0.8337, 0.5554], ["Si", 0.5, 0.3343, 0.5554], ["Si", 0.6669, 0.6671, 0.5549], ["Si", 0.8331, 0.0002, 0.5545], ["Si", 0.6668, 0.1672, 0.5548], ["Si", 0.8332, 0.5001, 0.5546], ["Si", 0.0, 0.8337, 0.5552], ["Si", 0.0006, 0.3334, 0.5545], ["C", 0.1667, 0.5, 0.5408], ["C", 0.3333, 0.8333, 0.5408], ["C", 0.1667, 1.0, 0.5408], ["C", 0.3333, 0.3333, 0.5408], ["C", 0.5, 0.6667, 0.5408], ["C", 0.5, 0.1667, 0.5408], ["C", 0.6667, 0.5, 0.5408], ["C", 0.8333, 0.8333, 0.5408], ["C", 0.6667, 1.0, 0.5408], ["C", 0.8333, 0.3333, 0.5408], ["C", 0.0, 0.6667, 0.5408], ["C", 0.0, 0.1667, 0.5408], ["Si", 0.1667, 0.5, 0.4985], ["Si", 0.3333, 0.8333, 0.4985], ["Si", 0.1667, 1.0, 0.4985], ["Si", 0.3333, 0.3333, 0.4985], ["Si", 0.5, 0.6667, 0.4985], ["Si", 0.5, 0.1667, 0.4985], ["Si", 0.6667, 0.5, 0.4985], ["Si", 0.8333, 0.8333, 0.4985], ["Si", 0.6667, 1.0, 0.4985], ["Si", 0.8333, 0.3333, 0.4985], ["Si", 0.0, 0.6667, 0.4985], ["Si", 0.0, 0.1667, 0.4985], ["C", 0.1667, 0.6667, 0.4845], ["C", 0.3333, 0.0, 0.4845], ["C", 0.1667, 0.1667, 0.4845], ["C", 0.3333, 0.5, 0.4845], ["C", 0.5, 0.8333, 0.4845], ["C", 0.5, 0.3333, 0.4845], ["C", 0.6667, 0.6667, 0.4845], ["C", 0.8333, 0.0, 0.4845], ["C", 0.6667, 0.1667, 0.4845], ["C", 0.8333, 0.5, 0.4845], ["C", 0.0, 0.8333, 0.4845], ["C", 0.0, 0.3333, 0.4845], ["Si", 0.1667, 0.6667, 0.4424], ["Si", 0.3333, 0.0, 0.4424], ["Si", 0.1667, 0.1667, 0.4424], ["Si", 0.3333, 0.5, 0.4424], ["Si", 0.5, 0.8333, 0.4424], ["Si", 0.5, 0.3333, 0.4424], ["Si", 0.6667, 0.6667, 0.4424], ["Si", 0.8333, 0.0, 0.4424], ["Si", 0.6667, 0.1667, 0.4424], ["Si", 0.8333, 0.5, 0.4424], ["Si", 0.0, 0.8333, 0.4424], ["Si", 0.0, 0.3333, 0.4424], ["C", 1.0, 0.5, 0.4285], ["C", 0.1667, 0.8333, 0.4285], ["C", 0.0, 0.0, 0.4285], ["C", 0.1667, 0.3333, 0.4285], ["C", 0.3333, 0.6667, 0.4285], ["C", 0.3333, 0.1667, 0.4285], ["C", 0.5, 0.5, 0.4285], ["C", 0.6667, 0.8333, 0.4285], ["C", 0.5, 1.0, 0.4285], ["C", 0.6667, 0.3333, 0.4285], ["C", 0.8333, 0.6667, 0.4285], ["C", 0.8333, 0.1667, 0.4285], ["Si", 1.0, 0.5, 0.3863], ["Si", 0.1667, 0.8333, 0.3863], ["Si", 0.0, 0.0, 0.3863], ["Si", 0.1667, 0.3333, 0.3863], ["Si", 0.3333, 0.6667, 0.3863], ["Si", 0.3333, 0.1667, 0.3863], ["Si", 0.5, 0.5, 0.3863], ["Si", 0.6667, 0.8333, 0.3863], ["Si", 0.5, 1.0, 0.3863], ["Si", 0.6667, 0.3333, 0.3863], ["Si", 0.8333, 0.6667, 0.3863], ["Si", 0.8333, 0.1667, 0.3863], ["C", 0.1667, 0.6667, 0.3723], ["C", 0.3333, 0.0, 0.3723], ["C", 0.1667, 0.1667, 0.3723], ["C", 0.3333, 0.5, 0.3723], ["C", 0.5, 0.8333, 0.3723], ["C", 0.5, 0.3333, 0.3723], ["C", 0.6667, 0.6667, 0.3723], ["C", 0.8333, 0.0, 0.3723], ["C", 0.6667, 0.1667, 0.3723], ["C", 0.8333, 0.5, 0.3723], ["C", 0.0, 0.8333, 0.3723], ["C", 0.0, 0.3333, 0.3723], ["H", 0.1667, 0.6667, 0.3484], ["H", 0.3333, 0.0, 0.3484], ["H", 0.1667, 0.1667, 0.3484], ["H", 0.3333, 0.5, 0.3484], ["H", 0.5, 0.8333, 0.3484], ["H", 0.5, 0.3333, 0.3484], ["H", 0.6667, 0.6667, 0.3484], ["H", 0.8333, 0.0, 0.3484], ["H", 0.6667, 0.1667, 0.3484], ["H", 0.8333, 0.5, 0.3484], ["H", 0.0, 0.8333, 0.3484], ["H", 0.0, 0.3333, 0.3484], ["Si", 0.0009, 0.4968, 0.9967], ["Si", 0.17, 0.8393, 0.0002], ["Si", 0.0016, 0.0056, 0.0003], ["Si", 0.1729, 0.34, 0.0005], ["Si", 0.3375, 0.6753, 1.0], ["Si", 0.3326, 0.171, 0.9992], ["Si", 0.5041, 0.5095, 0.0002], ["Si", 0.6717, 0.8407, 0.0014], ["Si", 0.507, 0.0068, 0.002], ["Si", 0.666, 0.3307, 0.9966], ["Si", 0.831, 0.6684, 0.9974], ["Si", 0.838, 0.1705, 0.0013], ["C", 0.1668, 0.6691, 0.0122], ["C", 0.3366, 0.0048, 0.0142], ["C", 0.1679, 0.1711, 0.0144], ["C", 0.3369, 0.5075, 0.014], ["C", 0.5029, 0.8374, 0.0147], ["C", 0.5019, 0.3382, 0.012], ["C", 0.67, 0.6721, 0.0144], ["C", 0.8367, 0.0039, 0.0151], ["C", 0.6715, 0.1717, 0.0146], ["C", 0.8343, 0.5011, 0.0108], ["C", 0.0008, 0.8357, 0.0127], ["C", 0.0044, 0.337, 0.0142], ["Si", 0.1661, 0.6666, 0.0554], ["Si", 0.3337, 0.001, 0.0562], ["Si", 0.1666, 0.1674, 0.0562], ["Si", 0.3339, 0.5014, 0.0562], ["Si", 0.5003, 0.8336, 0.0565], ["Si", 0.5007, 0.3342, 0.0551], ["Si", 0.6674, 0.6673, 0.0561], ["Si", 0.8341, 0.0007, 0.0566], ["Si", 0.6676, 0.1682, 0.0563], ["Si", 0.8334, 0.4999, 0.0544], ["Si", 0.9999, 0.8333, 0.0555], ["Si", 0.0007, 0.3342, 0.056], ["C", 0.1667, 0.5, 0.07], ["C", 0.3333, 0.8333, 0.07], ["C", 0.1667, 1.0, 0.07], ["C", 0.3333, 0.3333, 0.07], ["C", 0.5, 0.6667, 0.07], ["C", 0.5, 0.1667, 0.07], ["C", 0.6667, 0.5, 0.07], ["C", 0.8333, 0.8333, 0.07], ["C", 0.6667, 1.0, 0.07], ["C", 0.8333, 0.3333, 0.07], ["C", 0.0, 0.6667, 0.07], ["C", 0.0, 0.1667, 0.07], ["Si", 0.1667, 0.5, 0.1122], ["Si", 0.3333, 0.8333, 0.1122], ["Si", 0.1667, 1.0, 0.1122], ["Si", 0.3333, 0.3333, 0.1122], ["Si", 0.5, 0.6667, 0.1122], ["Si", 0.5, 0.1667, 0.1122], ["Si", 0.6667, 0.5, 0.1122], ["Si", 0.8333, 0.8333, 0.1122], ["Si", 0.6667, 1.0, 0.1122], ["Si", 0.8333, 0.3333, 0.1122], ["Si", 0.0, 0.6667, 0.1122], ["Si", 0.0, 0.1667, 0.1122], ["C", 0.1667, 0.6667, 0.1263], ["C", 0.3333, 0.0, 0.1263], ["C", 0.1667, 0.1667, 0.1263], ["C", 0.3333, 0.5, 0.1263], ["C", 0.5, 0.8333, 0.1263], ["C", 0.5, 0.3333, 0.1263], ["C", 0.6667, 0.6667, 0.1263], ["C", 0.8333, 0.0, 0.1263], ["C", 0.6667, 0.1667, 0.1263], ["C", 0.8333, 0.5, 0.1263], ["C", 0.0, 0.8333, 0.1263], ["C", 0.0, 0.3333, 0.1263], ["Si", 0.1667, 0.6667, 0.1684], ["Si", 0.3333, 0.0, 0.1684], ["Si", 0.1667, 0.1667, 0.1684], ["Si", 0.3333, 0.5, 0.1684], ["Si", 0.5, 0.8333, 0.1684], ["Si", 0.5, 0.3333, 0.1684], ["Si", 0.6667, 0.6667, 0.1684], ["Si", 0.8333, 0.0, 0.1684], ["Si", 0.6667, 0.1667, 0.1684], ["Si", 0.8333, 0.5, 0.1684], ["Si", 0.0, 0.8333, 0.1684], ["Si", 0.0, 0.3333, 0.1684], ["C", 1.0, 0.5, 0.1823], ["C", 0.1667, 0.8333, 0.1823], ["C", 0.0, 0.0, 0.1823], ["C", 0.1667, 0.3333, 0.1823], ["C", 0.3333, 0.6667, 0.1823], ["C", 0.3333, 0.1667, 0.1823], ["C", 0.5, 0.5, 0.1823], ["C", 0.6667, 0.8333, 0.1823], ["C", 0.5, 1.0, 0.1823], ["C", 0.6667, 0.3333, 0.1823], ["C", 0.8333, 0.6667, 0.1823], ["C", 0.8333, 0.1667, 0.1823], ["Si", 1.0, 0.5, 0.2245], ["Si", 0.1667, 0.8333, 0.2245], ["Si", 0.0, 0.0, 0.2245], ["Si", 0.1667, 0.3333, 0.2245], ["Si", 0.3333, 0.6667, 0.2245], ["Si", 0.3333, 0.1667, 0.2245], ["Si", 0.5, 0.5, 0.2245], ["Si", 0.6667, 0.8333, 0.2245], ["Si", 0.5, 1.0, 0.2245], ["Si", 0.6667, 0.3333, 0.2245], ["Si", 0.8333, 0.6667, 0.2245], ["Si", 0.8333, 0.1667, 0.2245], ["C", 0.1667, 0.6667, 0.2385], ["C", 0.3333, 0.0, 0.2385], ["C", 0.1667, 0.1667, 0.2385], ["C", 0.3333, 0.5, 0.2385], ["C", 0.5, 0.8333, 0.2385], ["C", 0.5, 0.3333, 0.2385], ["C", 0.6667, 0.6667, 0.2385], ["C", 0.8333, 0.0, 0.2385], ["C", 0.6667, 0.1667, 0.2385], ["C", 0.8333, 0.5, 0.2385], ["C", 0.0, 0.8333, 0.2385], ["C", 0.0, 0.3333, 0.2385], ["H", 0.1667, 0.6667, 0.2624], ["H", 0.3333, 0.0, 0.2624], ["H", 0.1667, 0.1667, 0.2624], ["H", 0.3333, 0.5, 0.2624], ["H", 0.5, 0.8333, 0.2624], ["H", 0.5, 0.3333, 0.2624], ["H", 0.6667, 0.6667, 0.2624], ["H", 0.8333, 0.0, 0.2624], ["H", 0.6667, 0.1667, 0.2624], ["H", 0.8333, 0.5, 0.2624], ["H", 0.0, 0.8333, 0.2624], ["H", 0.0, 0.3333, 0.2624], ["O", 0.1834, 0.8301, 0.6469], ["O", 0.8441, 0.8759, 0.6952], ["O", 0.5255, 0.5319, 0.8515], ["O", 0.2009, 0.4878, 0.9149], ["O", 0.0387, 0.4647, 0.7992], ["Ga", 0.114, 0.7403, 0.8389], ["Ga", 0.1515, 0.928, 0.777], ["Ga", 0.8394, 0.9876, 0.8309], ["O", 0.0144, 0.1867, 0.6904], ["O", 0.3079, 0.3429, 0.7007], ["O", 0.5384, 0.6417, 0.9146], ["O", 0.204, 0.3666, 0.8402], ["Al", 0.303, 0.9713, 0.8905], ["Ga", 0.3631, 0.5468, 0.9402], ["O", 0.1526, 0.4896, 0.6904], ["Ga", 0.0351, 0.3376, 0.8269], ["O", 0.9205, 0.5986, 0.838], ["Al", 0.1662, 0.0598, 0.8402], ["O", 0.1029, 0.7572, 0.7977], ["O", 0.0659, 0.0945, 0.7447], ["O", 0.1316, 0.9632, 0.9083], ["O", 0.549, 0.2157, 0.8061], ["O", 0.6728, 0.5519, 0.6971], ["Ga", 0.7261, 0.5778, 0.8395], ["O", 0.5028, 0.832, 0.7471], ["O", 0.2397, 0.6755, 0.8495], ["O", 0.3473, 0.6943, 0.9623], ["O", 0.3054, 0.1579, 0.9636], ["O", 0.6873, 0.8552, 0.9646], ["O", 0.7595, 0.0531, 0.8603], ["Ga", 0.5102, 0.501, 0.7214], ["Ga", 0.855, 0.2, 0.8881], ["Ga", 0.7042, 0.7046, 0.6721], ["Al", 0.3601, 0.7225, 0.7223], ["O", 0.343, 0.0255, 0.7634], ["Al", 0.8454, 0.0205, 0.6724], ["O", 0.5167, 0.3449, 0.7447], ["O", 0.8086, 0.672, 0.9615], ["Al", 0.9383, 0.1183, 0.7679], ["O", 0.1893, 0.641, 0.7416], ["O", 0.8141, 0.8711, 0.918], ["Ga", 0.6509, 0.1683, 0.6739], ["O", 0.8488, 0.1661, 0.965], ["Al", 0.4123, 0.7596, 0.83], ["Ga", 0.9286, 0.5662, 0.7952], ["O", 0.1277, 0.0411, 0.8029], ["Ga", 0.4699, 0.1592, 0.7348], ["O", 0.42, 0.0666, 0.9214], ["Al", 0.6122, 0.7899, 0.7768], ["O", 0.4744, 0.0455, 0.8671], ["O", 0.6114, 0.127, 0.7542], ["Ga", 0.8524, 0.4491, 0.8775], ["Al", 0.0389, 0.665, 0.732], ["O", 0.1935, 0.3363, 0.6458], ["Ga", 0.5257, 0.2149, 0.8477], ["O", 0.3442, 0.2105, 0.8508], ["Ga", 0.1822, 0.6205, 0.8912], ["Ga", 0.6593, 0.0057, 0.7332], ["O", 0.3093, 0.8095, 0.9047], ["Ga", 0.1792, 0.1725, 0.6698], ["O", 0.2377, 0.4333, 0.7571], ["O", 0.3049, 0.8124, 0.6954], ["O", 0.5023, 0.5377, 0.6483], ["O", 0.517, 0.0055, 0.9655], ["Al", 0.6849, 0.7095, 0.9429], ["O", 0.0409, 0.825, 0.7436], ["O", 0.3101, 0.6483, 0.6466], ["Ga", 0.3194, 0.9816, 0.6746], ["Al", 0.4938, 0.0493, 0.7864], ["O", 0.9989, 0.0295, 0.6466], ["Al", 0.6115, 0.1649, 0.9337], ["O", 0.8124, 0.3348, 0.6923], ["O", 0.471, 0.9229, 0.8118], ["O", 0.4132, 0.3868, 0.8001], ["O", 0.6756, 0.3374, 0.648], ["O", 0.8389, 0.1692, 0.6472], ["Al", 0.5901, 0.6757, 0.8771], ["O", 0.7688, 0.9644, 0.7591], ["O", 0.0041, 0.009, 0.9631], ["Ga", 0.0134, 0.9412, 0.7171], ["O", 0.9448, 0.351, 0.8608], ["Al", 0.39, 0.5135, 0.7796], ["O", 0.1921, 0.9198, 0.856], ["O", 0.5099, 0.5432, 0.9638], ["O", 0.6754, 0.3955, 0.8581], ["O", 0.4466, 0.6301, 0.703], ["O", 0.9993, 0.4975, 0.6463], ["Ga", 0.156, 0.6607, 0.6712], ["Al", 0.8212, 0.021, 0.9397], ["Ga", 0.9771, 0.3391, 0.6767], ["O", 0.4337, 0.6674, 0.8], ["O", 0.5537, 0.6075, 0.7581], ["O", 0.9936, 0.0105, 0.8568], ["O", 0.0072, 0.4728, 0.961], ["Al", 0.1593, 0.0101, 0.9466], ["O", 0.1786, 0.0244, 0.6938], ["Al", 0.0468, 0.3521, 0.9411], ["O", 0.1909, 0.3609, 0.9635], ["Ga", 0.3555, 0.8749, 0.9439], ["O", 0.9769, 0.2781, 0.7471], ["O", 0.6651, 0.026, 0.9179], ["Ga", 0.8059, 0.4991, 0.6776], ["Ga", 0.3279, 0.5051, 0.6719], ["O", 0.6992, 0.8511, 0.6482], ["O", 0.6521, 0.3005, 0.9612], ["O", 0.7221, 0.8268, 0.8102], ["Ga", 0.5822, 0.9631, 0.8803], ["O", 0.1849, 0.8612, 0.9626], ["O", 0.5018, 0.0224, 0.6476], ["Ga", 0.1437, 0.2834, 0.7267], ["O", 0.3167, 0.1473, 0.6467], ["O", 0.4814, 0.1277, 0.6961], ["Al", 0.3674, 0.3804, 0.8382], ["O", 0.7055, 0.0401, 0.694], ["Ga", 0.9436, 0.8847, 0.8896], ["Al", 0.075, 0.4635, 0.7602], ["O", 0.0077, 0.6106, 0.8926], ["O", 0.9905, 0.6393, 0.6942], ["O", 0.8193, 0.6501, 0.6477], ["O", 0.5195, 0.7837, 0.8633], ["O", 0.7334, 0.5343, 0.7986], ["O", 0.9671, 0.1896, 0.9176], ["O", 0.9275, 0.5184, 0.7552], ["Ga", 0.5692, 0.378, 0.7846], ["O", 0.9335, 0.1546, 0.8066], ["O", 0.7768, 0.7221, 0.8699], ["O", 0.7534, 0.2868, 0.9046]]}, "structure_after_r2scan": {"lattice_angstrom": [[9.228, 5.328, 0.0], [-9.228, 5.328, 0.0], [0.0, 0.0, 44.868]], "sites_fractional": [["Si", 0.9981, 0.4971, 0.6097], ["Si", 0.1674, 0.8316, 0.6106], ["Si", 0.9987, 0.0022, 0.6107], ["Si", 0.1713, 0.3322, 0.6095], ["Si", 0.3284, 0.6626, 0.6108], ["Si", 0.3306, 0.1623, 0.6109], ["Si", 0.4993, 0.5051, 0.6122], ["Si", 0.6693, 0.8342, 0.6112], ["Si", 0.4992, 0.0009, 0.6113], ["Si", 0.6653, 0.3327, 0.6116], ["Si", 0.8309, 0.6623, 0.6111], ["Si", 0.8337, 0.1661, 0.6101], ["C", 0.1643, 0.6649, 0.5963], ["C", 0.333, 0.9982, 0.5965], ["C", 0.1665, 0.1646, 0.596], ["C", 0.3339, 0.5005, 0.5962], ["C", 0.4993, 0.8321, 0.5986], ["C", 0.4983, 0.3344, 0.5986], ["C", 0.6672, 0.6672, 0.5971], ["C", 0.8321, 1.0, 0.5963], ["C", 0.6667, 0.1668, 0.5972], ["C", 0.8318, 0.4979, 0.5967], ["C", 0.9988, 0.8326, 0.5984], ["C", 0.0016, 0.3317, 0.597], ["Si", 0.1662, 0.6664, 0.5545], ["Si", 0.3332, 0.9996, 0.5547], ["Si", 0.1667, 0.1661, 0.5544], ["Si", 0.3337, 0.5001, 0.5545], ["Si", 0.4999, 0.833, 0.5554], ["Si", 0.4995, 0.3338, 0.5555], ["Si", 0.6665, 0.6666, 0.5549], ["Si", 0.8329, 0.9998, 0.5545], ["Si", 0.6665, 0.1666, 0.5549], ["Si", 0.8327, 0.4996, 0.5547], ["Si", 0.9997, 0.8332, 0.5553], ["Si", 0.0003, 0.3329, 0.5546], ["C", 0.1667, 0.5, 0.5408], ["C", 0.3333, 0.8333, 0.5408], ["C", 0.1667, 1.0, 0.5408], ["C", 0.3333, 0.3333, 0.5408], ["C", 0.5, 0.6667, 0.5408], ["C", 0.5, 0.1667, 0.5408], ["C", 0.6667, 0.5, 0.5408], ["C", 0.8333, 0.8333, 0.5408], ["C", 0.6667, 1.0, 0.5408], ["C", 0.8333, 0.3333, 0.5408], ["C", 0.0, 0.6667, 0.5408], ["C", 0.0, 0.1667, 0.5408], ["Si", 0.1667, 0.5, 0.4985], ["Si", 0.3333, 0.8333, 0.4985], ["Si", 0.1667, 1.0, 0.4985], ["Si", 0.3333, 0.3333, 0.4985], ["Si", 0.5, 0.6667, 0.4985], ["Si", 0.5, 0.1667, 0.4985], ["Si", 0.6667, 0.5, 0.4985], ["Si", 0.8333, 0.8333, 0.4985], ["Si", 0.6667, 1.0, 0.4985], ["Si", 0.8333, 0.3333, 0.4985], ["Si", 0.0, 0.6667, 0.4985], ["Si", 0.0, 0.1667, 0.4985], ["C", 0.1667, 0.6667, 0.4845], ["C", 0.3333, 0.0, 0.4845], ["C", 0.1667, 0.1667, 0.4845], ["C", 0.3333, 0.5, 0.4845], ["C", 0.5, 0.8333, 0.4845], ["C", 0.5, 0.3333, 0.4845], ["C", 0.6667, 0.6667, 0.4845], ["C", 0.8333, 0.0, 0.4845], ["C", 0.6667, 0.1667, 0.4845], ["C", 0.8333, 0.5, 0.4845], ["C", 0.0, 0.8333, 0.4845], ["C", 0.0, 0.3333, 0.4845], ["Si", 0.1667, 0.6667, 0.4424], ["Si", 0.3333, 0.0, 0.4424], ["Si", 0.1667, 0.1667, 0.4424], ["Si", 0.3333, 0.5, 0.4424], ["Si", 0.5, 0.8333, 0.4424], ["Si", 0.5, 0.3333, 0.4424], ["Si", 0.6667, 0.6667, 0.4424], ["Si", 0.8333, 0.0, 0.4424], ["Si", 0.6667, 0.1667, 0.4424], ["Si", 0.8333, 0.5, 0.4424], ["Si", 0.0, 0.8333, 0.4424], ["Si", 0.0, 0.3333, 0.4424], ["C", 1.0, 0.5, 0.4285], ["C", 0.1667, 0.8333, 0.4285], ["C", 0.0, 0.0, 0.4285], ["C", 0.1667, 0.3333, 0.4285], ["C", 0.3333, 0.6667, 0.4285], ["C", 0.3333, 0.1667, 0.4285], ["C", 0.5, 0.5, 0.4285], ["C", 0.6667, 0.8333, 0.4285], ["C", 0.5, 1.0, 0.4285], ["C", 0.6667, 0.3333, 0.4285], ["C", 0.8333, 0.6667, 0.4285], ["C", 0.8333, 0.1667, 0.4285], ["Si", 1.0, 0.5, 0.3863], ["Si", 0.1667, 0.8333, 0.3863], ["Si", 0.0, 0.0, 0.3863], ["Si", 0.1667, 0.3333, 0.3863], ["Si", 0.3333, 0.6667, 0.3863], ["Si", 0.3333, 0.1667, 0.3863], ["Si", 0.5, 0.5, 0.3863], ["Si", 0.6667, 0.8333, 0.3863], ["Si", 0.5, 1.0, 0.3863], ["Si", 0.6667, 0.3333, 0.3863], ["Si", 0.8333, 0.6667, 0.3863], ["Si", 0.8333, 0.1667, 0.3863], ["C", 0.1667, 0.6667, 0.3723], ["C", 0.3333, 0.0, 0.3723], ["C", 0.1667, 0.1667, 0.3723], ["C", 0.3333, 0.5, 0.3723], ["C", 0.5, 0.8333, 0.3723], ["C", 0.5, 0.3333, 0.3723], ["C", 0.6667, 0.6667, 0.3723], ["C", 0.8333, 0.0, 0.3723], ["C", 0.6667, 0.1667, 0.3723], ["C", 0.8333, 0.5, 0.3723], ["C", 0.0, 0.8333, 0.3723], ["C", 0.0, 0.3333, 0.3723], ["H", 0.1667, 0.6667, 0.3484], ["H", 0.3333, 0.0, 0.3484], ["H", 0.1667, 0.1667, 0.3484], ["H", 0.3333, 0.5, 0.3484], ["H", 0.5, 0.8333, 0.3484], ["H", 0.5, 0.3333, 0.3484], ["H", 0.6667, 0.6667, 0.3484], ["H", 0.8333, 0.0, 0.3484], ["H", 0.6667, 0.1667, 0.3484], ["H", 0.8333, 0.5, 0.3484], ["H", 0.0, 0.8333, 0.3484], ["H", 0.0, 0.3333, 0.3484], ["Si", 0.9983, 0.4931, 0.997], ["Si", 0.1675, 0.8351, 0.0005], ["Si", 0.9989, 0.0013, 0.0004], ["Si", 0.1704, 0.336, 0.001], ["Si", 0.3349, 0.6707, 0.0003], ["Si", 0.3294, 0.1664, 0.9992], ["Si", 0.5013, 0.5051, 0.0006], ["Si", 0.6689, 0.8365, 0.0017], ["Si", 0.5044, 0.0024, 0.002], ["Si", 0.6629, 0.326, 0.9966], ["Si", 0.8279, 0.6639, 0.9975], ["Si", 0.8368, 0.1673, 0.0014], ["C", 0.1646, 0.6656, 0.0124], ["C", 0.3349, 0.0015, 0.0142], ["C", 0.1655, 0.1675, 0.0145], ["C", 0.3345, 0.5036, 0.0142], ["C", 0.5007, 0.8337, 0.0148], ["C", 0.4995, 0.3343, 0.012], ["C", 0.6675, 0.6685, 0.0147], ["C", 0.8345, 0.0006, 0.0151], ["C", 0.6698, 0.1679, 0.0144], ["C", 0.8318, 0.4974, 0.0108], ["C", 0.9985, 0.8321, 0.0127], ["C", 0.0024, 0.3338, 0.0145], ["Si", 0.1657, 0.666, 0.0555], ["Si", 0.3336, 0.0005, 0.0561], ["Si", 0.1662, 0.1668, 0.0562], ["Si", 0.3335, 0.5008, 0.0563], ["Si", 0.4999, 0.8329, 0.0566], ["Si", 0.5001, 0.3334, 0.0551], ["Si", 0.667, 0.6668, 0.0562], ["Si", 0.8339, 0.0001, 0.0566], ["Si", 0.6674, 0.1674, 0.0562], ["Si", 0.8328, 0.4992, 0.0545], ["Si", 0.9993, 0.8326, 0.0555], ["Si", 0.0003, 0.3334, 0.0561], ["C", 0.1667, 0.5, 0.07], ["C", 0.3333, 0.8333, 0.07], ["C", 0.1667, 1.0, 0.07], ["C", 0.3333, 0.3333, 0.07], ["C", 0.5, 0.6667, 0.07], ["C", 0.5, 0.1667, 0.07], ["C", 0.6667, 0.5, 0.07], ["C", 0.8333, 0.8333, 0.07], ["C", 0.6667, 1.0, 0.07], ["C", 0.8333, 0.3333, 0.07], ["C", 0.0, 0.6667, 0.07], ["C", 0.0, 0.1667, 0.07], ["Si", 0.1667, 0.5, 0.1122], ["Si", 0.3333, 0.8333, 0.1122], ["Si", 0.1667, 1.0, 0.1122], ["Si", 0.3333, 0.3333, 0.1122], ["Si", 0.5, 0.6667, 0.1122], ["Si", 0.5, 0.1667, 0.1122], ["Si", 0.6667, 0.5, 0.1122], ["Si", 0.8333, 0.8333, 0.1122], ["Si", 0.6667, 1.0, 0.1122], ["Si", 0.8333, 0.3333, 0.1122], ["Si", 0.0, 0.6667, 0.1122], ["Si", 0.0, 0.1667, 0.1122], ["C", 0.1667, 0.6667, 0.1263], ["C", 0.3333, 0.0, 0.1263], ["C", 0.1667, 0.1667, 0.1263], ["C", 0.3333, 0.5, 0.1263], ["C", 0.5, 0.8333, 0.1263], ["C", 0.5, 0.3333, 0.1263], ["C", 0.6667, 0.6667, 0.1263], ["C", 0.8333, 0.0, 0.1263], ["C", 0.6667, 0.1667, 0.1263], ["C", 0.8333, 0.5, 0.1263], ["C", 0.0, 0.8333, 0.1263], ["C", 0.0, 0.3333, 0.1263], ["Si", 0.1667, 0.6667, 0.1684], ["Si", 0.3333, 0.0, 0.1684], ["Si", 0.1667, 0.1667, 0.1684], ["Si", 0.3333, 0.5, 0.1684], ["Si", 0.5, 0.8333, 0.1684], ["Si", 0.5, 0.3333, 0.1684], ["Si", 0.6667, 0.6667, 0.1684], ["Si", 0.8333, 0.0, 0.1684], ["Si", 0.6667, 0.1667, 0.1684], ["Si", 0.8333, 0.5, 0.1684], ["Si", 0.0, 0.8333, 0.1684], ["Si", 0.0, 0.3333, 0.1684], ["C", 1.0, 0.5, 0.1823], ["C", 0.1667, 0.8333, 0.1823], ["C", 0.0, 0.0, 0.1823], ["C", 0.1667, 0.3333, 0.1823], ["C", 0.3333, 0.6667, 0.1823], ["C", 0.3333, 0.1667, 0.1823], ["C", 0.5, 0.5, 0.1823], ["C", 0.6667, 0.8333, 0.1823], ["C", 0.5, 1.0, 0.1823], ["C", 0.6667, 0.3333, 0.1823], ["C", 0.8333, 0.6667, 0.1823], ["C", 0.8333, 0.1667, 0.1823], ["Si", 1.0, 0.5, 0.2245], ["Si", 0.1667, 0.8333, 0.2245], ["Si", 0.0, 0.0, 0.2245], ["Si", 0.1667, 0.3333, 0.2245], ["Si", 0.3333, 0.6667, 0.2245], ["Si", 0.3333, 0.1667, 0.2245], ["Si", 0.5, 0.5, 0.2245], ["Si", 0.6667, 0.8333, 0.2245], ["Si", 0.5, 1.0, 0.2245], ["Si", 0.6667, 0.3333, 0.2245], ["Si", 0.8333, 0.6667, 0.2245], ["Si", 0.8333, 0.1667, 0.2245], ["C", 0.1667, 0.6667, 0.2385], ["C", 0.3333, 0.0, 0.2385], ["C", 0.1667, 0.1667, 0.2385], ["C", 0.3333, 0.5, 0.2385], ["C", 0.5, 0.8333, 0.2385], ["C", 0.5, 0.3333, 0.2385], ["C", 0.6667, 0.6667, 0.2385], ["C", 0.8333, 0.0, 0.2385], ["C", 0.6667, 0.1667, 0.2385], ["C", 0.8333, 0.5, 0.2385], ["C", 0.0, 0.8333, 0.2385], ["C", 0.0, 0.3333, 0.2385], ["H", 0.1667, 0.6667, 0.2624], ["H", 0.3333, 0.0, 0.2624], ["H", 0.1667, 0.1667, 0.2624], ["H", 0.3333, 0.5, 0.2624], ["H", 0.5, 0.8333, 0.2624], ["H", 0.5, 0.3333, 0.2624], ["H", 0.6667, 0.6667, 0.2624], ["H", 0.8333, 0.0, 0.2624], ["H", 0.6667, 0.1667, 0.2624], ["H", 0.8333, 0.5, 0.2624], ["H", 0.0, 0.8333, 0.2624], ["H", 0.0, 0.3333, 0.2624], ["O", 0.1785, 0.8233, 0.6473], ["O", 0.8358, 0.8637, 0.6952], ["O", 0.5116, 0.5106, 0.8526], ["O", 0.1898, 0.4742, 0.9155], ["O", 0.0233, 0.445, 0.7995], ["Ga", 0.1006, 0.7204, 0.8393], ["Ga", 0.139, 0.9086, 0.777], ["Ga", 0.8278, 0.9688, 0.831], ["O", 0.0076, 0.1768, 0.6908], ["O", 0.2992, 0.3307, 0.7012], ["O", 0.5287, 0.6298, 0.9151], ["O", 0.1898, 0.345, 0.8402], ["Al", 0.2933, 0.9551, 0.8908], ["Ga", 0.3518, 0.5328, 0.9409], ["O", 0.1441, 0.4794, 0.6905], ["Ga", 0.0212, 0.3181, 0.8271], ["O", 0.9072, 0.5784, 0.8384], ["Al", 0.1547, 0.0396, 0.8405], ["O", 0.0874, 0.738, 0.7981], ["O", 0.0539, 0.0779, 0.7449], ["O", 0.1233, 0.9493, 0.9085], ["O", 0.5366, 0.197, 0.806], ["O", 0.664, 0.5407, 0.6973], ["Ga", 0.7127, 0.5567, 0.8402], ["O", 0.49, 0.8151, 0.7476], ["O", 0.2277, 0.6573, 0.8499], ["O", 0.3428, 0.6864, 0.9626], ["O", 0.2988, 0.149, 0.9637], ["O", 0.6847, 0.8494, 0.9648], ["O", 0.7486, 0.0327, 0.8608], ["Ga", 0.4995, 0.4854, 0.7212], ["Ga", 0.8428, 0.1798, 0.8889], ["Ga", 0.6938, 0.6925, 0.6715], ["Al", 0.347, 0.7071, 0.7225], ["O", 0.3306, 0.0076, 0.7635], ["Al", 0.8389, 0.0096, 0.6722], ["O", 0.5034, 0.3273, 0.7449], ["O", 0.8014, 0.6638, 0.9618], ["Al", 0.9252, 0.1007, 0.7678], ["O", 0.1767, 0.6238, 0.7422], ["O", 0.8072, 0.8576, 0.9183], ["Ga", 0.6447, 0.1584, 0.674], ["O", 0.8532, 0.1634, 0.9649], ["Al", 0.4, 0.742, 0.8302], ["Ga", 0.9141, 0.5467, 0.7955], ["O", 0.1171, 0.0212, 0.8033], ["Ga", 0.4574, 0.1419, 0.7349], ["O", 0.411, 0.0525, 0.9216], ["Al", 0.5991, 0.7718, 0.7769], ["O", 0.465, 0.0286, 0.8676], ["O", 0.5985, 0.1084, 0.7542], ["Ga", 0.8422, 0.4307, 0.8777], ["Al", 0.0267, 0.6481, 0.7321], ["O", 0.1912, 0.3303, 0.6461], ["Ga", 0.5139, 0.1952, 0.8474], ["O", 0.3321, 0.1907, 0.851], ["Ga", 0.1714, 0.6054, 0.8918], ["Ga", 0.6471, 0.9878, 0.7329], ["O", 0.2988, 0.7942, 0.9053], ["Ga", 0.1739, 0.1639, 0.67], ["O", 0.2238, 0.4149, 0.7578], ["O", 0.2944, 0.8009, 0.6963], ["O", 0.4996, 0.5357, 0.6486], ["O", 0.5129, 0.9971, 0.9655], ["Al", 0.6753, 0.6988, 0.9434], ["O", 0.0291, 0.8086, 0.7435], ["O", 0.304, 0.6412, 0.647], ["Ga", 0.3133, 0.9727, 0.6744], ["Al", 0.481, 0.0301, 0.7863], ["O", 0.9952, 0.0238, 0.6469], ["Al", 0.6028, 0.1522, 0.9342], ["O", 0.8054, 0.3245, 0.6925], ["O", 0.4572, 0.9049, 0.812], ["O", 0.4018, 0.3699, 0.8005], ["O", 0.6702, 0.3307, 0.6483], ["O", 0.8353, 0.1631, 0.6476], ["Al", 0.5783, 0.6576, 0.8774], ["O", 0.7557, 0.9467, 0.7593], ["O", 0.9987, 0.0018, 0.963], ["Ga", 0.0049, 0.9265, 0.7167], ["O", 0.9312, 0.3301, 0.8611], ["Al", 0.3775, 0.4955, 0.7798], ["O", 0.1809, 0.9001, 0.8566], ["O", 0.5042, 0.5376, 0.9643], ["O", 0.6632, 0.3744, 0.8586], ["O", 0.4349, 0.6164, 0.7036], ["O", 0.9935, 0.4911, 0.6464], ["Ga", 0.148, 0.6516, 0.671], ["Al", 0.8223, 0.0101, 0.9404], ["Ga", 0.9695, 0.3288, 0.6764], ["O", 0.4216, 0.6488, 0.8004], ["O", 0.5406, 0.5896, 0.7582], ["O", 0.9817, 0.989, 0.8567], ["O", 0.0022, 0.465, 0.9615], ["Al", 0.1542, 0.0008, 0.9467], ["O", 0.1726, 0.0149, 0.6943], ["Al", 0.0331, 0.3358, 0.9424], ["O", 0.1854, 0.3539, 0.9639], ["Ga", 0.3495, 0.8631, 0.9444], ["O", 0.9639, 0.2609, 0.7475], ["O", 0.6603, 0.0143, 0.9179], ["Ga", 0.7975, 0.4887, 0.6771], ["Ga", 0.3202, 0.497, 0.6717], ["O", 0.6962, 0.8457, 0.6482], ["O", 0.6446, 0.2894, 0.9614], ["O", 0.7084, 0.8088, 0.8103], ["Ga", 0.5714, 0.9447, 0.8808], ["O", 0.1804, 0.8536, 0.9629], ["O", 0.4974, 0.0152, 0.6478], ["Ga", 0.1322, 0.2674, 0.727], ["O", 0.3119, 0.1401, 0.6472], ["O", 0.4744, 0.116, 0.6963], ["Al", 0.3541, 0.3607, 0.8386], ["O", 0.6979, 0.0284, 0.6941], ["Ga", 0.9335, 0.8661, 0.8898], ["Al", 0.0612, 0.4458, 0.7605], ["O", 0.9965, 0.5944, 0.8926], ["O", 0.9809, 0.6271, 0.6943], ["O", 0.8129, 0.6423, 0.6479], ["O", 0.507, 0.7653, 0.8635], ["O", 0.7195, 0.5147, 0.7991], ["O", 0.9619, 0.1757, 0.9176], ["O", 0.9152, 0.5018, 0.7554], ["Ga", 0.5561, 0.3595, 0.7846], ["O", 0.9216, 0.1354, 0.8066], ["O", 0.7642, 0.7024, 0.8703], ["O", 0.7472, 0.2733, 0.9057]]}, "definitions": "The barrier for holes is the channel's valence edge less the insulator's, and that for electrons is the insulator's conduction edge less the channel's. By our own rule, the glass's valence edge passes over one filled level for every 20 anions, which in oxides usually puts it 0.2 to 0.7 eV under the highest, and with nitrogen can put it further. Its conduction edge passes over up to as many empty levels that are spread over fewer than ten atoms.", "run_times": ["r²SCAN and HSE06 on the channel's crystal (8 atoms): 8 s on 16 vCPUs (Intel Xeon).", "melt, quench and vibrations of the glass with PET-MAD, 6 runs (125 atoms): 1,431 to 3,516 s each on 4 vCPUs (AMD EPYC, Intel Xeon).", "r²SCAN relaxation of the glass in the DFT code, 6 runs (125 atoms): 185 to 654 s each on 16 vCPUs (AMD EPYC, Intel Xeon).", "levels of the glass in the DFT code, once with HSE06 and twice with dielectric-dependent PBE0, 6 runs (125 atoms): 289 to 630 s each on 16 vCPUs (AMD EPYC, Intel Xeon).", "melt and quench of the insulator on the channel with PET-MAD, 10 runs (295 atoms): 761 to 2,225 s each on 16 vCPUs (AMD EPYC, Intel Xeon).", "r²SCAN relaxation of the stack in the DFT code, 10 runs (391 atoms): 231 to 528 s each on 16 vCPUs (Intel Xeon)."]}